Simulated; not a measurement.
{"formula": "Fr3Ce(PO4)2", "space_group": "P-3m1", "property": "Bader charges", "method": {"name": "r²SCAN+U (U = 1 eV on Ce), with Bader's analysis of the density", "program": "our DFT code", "known_error": "In our tests on over 100 crystals, our DFT code's and VASP's mean charges of an element differed by 0.01 e in the median, and by about 0.3 e at most, in perchlorates, where our DFT code's match a calculation with all the electrons."}, "notes": ["A Bader charge is not an oxidation state: in a salt it's usually smaller, and in an alloy it also counts how the atoms share the space.", "Our own script averages the atoms' charges, and gives any maximum of the density on a bond between two like atoms of a non-metal or metalloid to those atoms.", "The values leave out spin–orbit coupling.", "The remaining notes are on the crystal's structure and ground state.", "Nearly all the compounds of Fr from which the hull is built are copies of like elements' compounds, so a missing competing phase is likelier than usual.", "In our tests on UO₂, CeO₂ and CeF₃, the gap in r²SCAN+U was about 1 to 3 eV too narrow (against the measured gaps in Chen and Kaltsoyannis, J. Phys. Chem. C 126, 11426, 2022; Lukens et al., Chemical Science, 2023; and Itoh et al., Journal of Luminescence, 2009).", "r²SCAN+U can choose the wrong magnetic order, or give one to a crystal that really has none."], "caution": "The crystal's structure or ground state is in some doubt; see the notes after the results.", "values": {"mean_charges_e": {"Fr": 0.89, "Ce": 2.27, "P": 3.85, "O": -1.58}, "mean_basin_volumes_Å3": {"Fr": 36.8, "Ce": 18.4, "P": 2.8, "O": 17.1}}, "structure": {"cell": {"a": 5.982, "c": 8.738}, "sites": [["Fr", "1a", 0, 0, 0], ["Fr", "2d", "1/3", "2/3", 0.2324], ["Ce", "1b", 0, 0, 0.5], ["P", "2d", "1/3", "2/3", 0.7119], ["O", "2d", "1/3", "2/3", 0.8864], ["O", "6i", 0.192, 0.808, 0.6513]], "relaxed_in": "r²SCAN+U (U = 1 eV on Ce)", "starting_structure": "a guess, made by putting other elements into another crystal's structure, with its cell estimated from like compounds, by learned potentials and a fit to DFT's volumes"}, "ground_state": {"method": "r²SCAN+U", "program": "our DFT code", "energy_above_hull_meV_per_atom": 0, "magnetic_order": "ferromagnetic", "kind_of_order_is_decided_in_this_method": false}, "notes_on_the_results": {"notes": ["The remaining notes are on the crystal's structure and ground state.", "The magnetic order is undecided, since the lowest states are too close to rank with confidence."]}, "run_times": {"this_property": ["Our DFT code, r²SCAN+U single point with Bader charges (14 atoms, 288 k-points, spin-polarised): 49 s on 16 vCPUs (Intel Xeon)."]}}